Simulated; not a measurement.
{"formula": "C11H14N2O5", "space_group": "P-1", "property": "relaxed structure and formation energy", "method": {"name": "r²SCAN+rVV10", "program": "dft", "known_error": "On molecular and organic crystals with hydrogen in our tests, none with a Hubbard U, it put 14 formation energies 0.1 eV per atom below their measured enthalpies, and made volumes 5% too small, on average. Its competing phases and elements may have used any of our builds. Put on one zero, their energies agreed within 0.13 meV per atom in nine of ten, but about one magnetic run in fifty ended in another state."}, "notes": ["DFT took every step of the relaxation. No distortion of lower symmetry was looked for, except any that an order of spins or orbitals brings, so the crystal may be unstable against one.", "The hull is built from a list of measured and predicted phases of these elements, in the same method. Most of those were relaxed by a learned potential and then loosely by DFT, which in a few left the potential's cell as it was.", "The formation energy leaves out zero-point energy, which matters with so much hydrogen, and in our tests those of compounds rich in N–H bonds lay 0.06 to 0.19 eV per atom below their measured enthalpies.", "The cohesive energy is relative to free atoms, and not to free molecules.", "An organic compound can lie far above the hull and still keep, since its bonds change only over high barriers.", "The groups are judged by their atoms' distances, and leave out bonds to metals.", "A label such as C1 counts that element's sites, in the structure's order.", "The formation energy is relative to graphite, H₂ molecules, O₂ molecules and N₂ molecules.", "Our list of phases has no other structure of this formula, so none was compared.", "In a crystal of molecules, the gap in r²SCAN+rVV10 was typically 35 to 45% narrower than by G₀W₀ in our tests."], "caution": "Some of these results are doubtful; see the notes after them.", "structure": {"cell": {"a": 8.559, "b": 8.334, "c": 9.299, "alpha": 70.46, "beta": 62.48, "gamma": 80.37}, "sites": [["C", "2i", 0.0445, 0.2638, 0.038], ["C", "2i", 0.0105, 0.7842, 0.2126], ["C", "2i", 0.1491, 0.1588, 0.7948], ["C", "2i", 0.1164, 0.6874, 0.9674], ["C", "2i", 0.1775, 0.1901, 0.9191], ["C", "2i", 0.1438, 0.7076, 0.0987], ["C", "2i", 0.2387, 0.6143, 0.7092], ["C", "2i", 0.285, 0.068, 0.6716], ["C", "2i", 0.3527, 0.1453, 0.9248], ["C", "2i", 0.3228, 0.4894, 0.1846], ["C", "2i", 0.4933, 0.1205, 0.758], ["H", "2i", 0.0679, 0.2808, 0.1368], ["H", "2i", 0.1345, 0.528, 0.7477], ["H", "2i", 0.2212, 0.452, 0.3149], ["H", "2i", 0.2221, -0.0409, 0.6796], ["H", "2i", 0.2121, 0.74, 0.6368], ["H", "2i", 0.3401, 0.0269, 0.027], ["H", "2i", 0.3164, 0.4129, 0.1123], ["H", "2i", 0.3941, 0.8902, 0.8124], ["H", "2i", 0.3902, 0.2435, 0.9564], ["H", "2i", 0.3656, 0.5663, 0.6317], ["H", "2i", 0.4526, 0.4742, 0.1822], ["H", "2i", 0.4177, 0.1145, 0.429], ["H", "2i", 0.3821, 0.9246, 0.2364], ["H", "2i", 0.5187, 0.2401, 0.6557], ["O", "2i", 0.0752, 0.6841, 0.4428], ["O", "2i", 0.0549, 0.957, 0.3384], ["O", "2i", 0.255, 0.6229, 0.853], ["O", "2i", 0.3023, 0.6681, 0.1045], ["O", "2i", 0.344, 0.1831, 0.508], ["N", "2i", 0.0483, 0.81, 0.3424], ["N", "2i", 0.4335, -0.0019, 0.7123]], "relaxed_in": "r²SCAN+rVV10", "before_relaxation": {"source": "a measured one from the Crystallography Open Database", "space_group": "P-1", "cell": {"a": 8.587, "b": 8.636, "c": 8.746, "alpha": 80.04, "beta": 64.67, "gamma": 85.18}, "sites": [["C", "2i", 0.0116, 0.2634, 0.0529], ["C", "2i", 0.0213, 0.7843, 0.2336], ["C", "2i", 0.1306, 0.1657, 0.7807], ["C", "2i", 0.1374, 0.6855, 0.9665], ["C", "2i", 0.1455, 0.1905, 0.9268], ["C", "2i", 0.1557, 0.7104, 0.1131], ["C", "2i", 0.2631, 0.5881, 0.7], ["C", "2i", 0.2727, 0.0848, 0.6444], ["C", "2i", 0.3053, 0.1364, 0.9522], ["C", "2i", 0.3174, 0.5126, 0.2034], ["C", "2i", 0.4476, 0.0979, 0.7901], ["H", "2i", 0.0229, 0.2776, 0.1507], ["H", "2i", 0.1564, 0.5381, 0.7284], ["H", "2i", 0.2187, 0.487, 0.3102], ["H", "2i", 0.2195, 0.009, 0.6103], ["H", "2i", 0.2689, 0.6876, 0.6293], ["H", "2i", 0.2791, 0.0441, 0.0394], ["H", "2i", 0.322, 0.4452, 0.1251], ["H", "2i", 0.3327, 0.9133, 0.7887], ["H", "2i", 0.3423, 0.2185, 0.9918], ["H", "2i", 0.3577, 0.5223, 0.6394], ["H", "2i", 0.4202, 0.4981, 0.2224], ["H", "2i", 0.437, 0.154, 0.431], ["H", "2i", 0.4608, 0.9574, 0.1849], ["H", "2i", 0.4946, 0.1944, 0.7132], ["O", "2i", 0.0059, 0.7149, 0.5072], ["O", "2i", 0.124, 0.932, 0.3645], ["O", "2i", 0.2724, 0.6121, 0.8535], ["O", "2i", 0.3045, 0.6728, 0.133], ["O", "2i", 0.3548, 0.1974, 0.503], ["N", "2i", 0.0511, 0.8117, 0.3813], ["N", "2i", 0.387, 0.0017, 0.7082]]}}, "values": {"formation_energy_eV_per_atom": -0.231, "energy_above_hull_meV_per_atom": 344, "cohesive_energy_eV_per_atom": 4.65, "band_gap_eV": 2.53, "gap_is_direct": false, "least_direct_gap_eV": 2.54, "density_g_per_cm3": 1.52, "volume_Å3_per_atom": 8.66, "magnetic_order": "none", "covalent_groups_of_non_metals_per_formula_unit": {"C11H14N2O5": 1}, "dimensions_of_bonding": 0, "is_polar": false, "nearest_neighbours_Å": {"H–O": 1.0, "H–N": 1.02, "C–H": 1.08, "O–N": 1.22, "C–O": 1.35, "C–C": 1.39}, "neighbours": {"C1": "1 H at 1.08 Å and 2 C at 1.39 and 1.40 Å (C–C–C 121°)", "C2": "2 C at 1.39 Å and 1 N at 1.47 Å", "C3 and C5": "3 C at 1.39 to 1.51 Å", "C4 and C6": "1 O at 1.35 to 1.36 Å and 2 C at 1.39 to 1.41 Å", "C7 and C10": "3 H at 1.09 Å and 1 O at 1.43 to 1.45 Å", "C8": "1 H at 1.10 Å, 1 O at 1.40 Å, 1 N at 1.47 Å and 1 C at 1.51 Å", "C9": "2 H at 1.09 and 1.10 Å (107° apart) and 2 C at 1.50 and 1.52 Å (C–C–C 111°)", "C11": "2 H at 1.09 Å (107° apart), 1 N at 1.47 Å and 1 C at 1.52 Å (N–C–C 110°)", "H1, H2, H3, H4, H5, H6, H7, H9, H10, H11, H13 and H14": "1 C at 1.08 to 1.10 Å", "H8": "1 N at 1.02 Å, facing 1 O at 2.54 Å (N–H···O 131°)", "H12": "1 O at 1.00 Å, facing 1 N at 1.76 Å (O–H···N 174°)", "O1 and O2": "1 N at 1.22 Å", "O3 and O4": "2 C at 1.35 to 1.45 Å (113 to 118° apart)", "O5": "1 H at 1.00 Å and 1 C at 1.40 Å", "N1": "2 O at 1.22 Å (125° apart) and 1 C at 1.47 Å", "N2": "1 H at 1.02 Å and 2 C at 1.47 Å (C–N–C 111°)"}, "lowest_mixture_of_other_formulas": [{"formula": "C", "share_of_atoms": 0.328}, {"formula": "(NH4)2CO3·H2O", "space_group": "Pnma", "share_of_atoms": 0.266, "formation_energy_eV_per_atom": -0.855, "structure_is_from": "OQMD"}, {"formula": "NH3·H2O", "space_group": "Pbca", "share_of_atoms": 0.219, "formation_energy_eV_per_atom": -0.675}, {"formula": "H2O", "space_group": "R-3", "share_of_atoms": 0.188, "formation_energy_eV_per_atom": -1.067, "structure_is_from": "the Materials Project"}], "energy_above_that_mixture_meV_per_atom": 344}, "measured": ["Measured at an unlisted temperature: a = 8.587 Å, b = 8.636 Å, c = 8.746 Å, α = 80.04°, β = 64.67° and γ = 85.18° (Acta Crystallographica E, 2006; COD 2209093). The relaxed volume is 4.0% smaller. In the measured cell, the relaxed fractional coordinates put the farthest atom 0.73 Å from its measured place."], "notes_on_the_results": {"notes": ["The crystal's relaxation moved far from the starting structure.", "Its cell's c ends 6% longer than in the measured structure from which it began, which is beyond the usual error.", "The strongest bonds, judged by their lengths, form separate C₁₁H₁₄O₅N₂ groups, and the shortest contact between those is H–N at 1.76 Å. Between atoms other than H it is O–N at 2.76 Å.", "Started from a learned potential's guess instead, DFT ends with 64 of the 64 atoms over 0.15 Å from the places that are given, by up to 1.29 Å for H, in a cell that is strained by up to 26%. That is 55 meV higher for all 64 atoms together, though on another k-mesh.", "No moments survive from a start with parallel spins.", "The band gap is indirect, from a point near k = (−0.13, 0.2, 0.2) to the zone-boundary point k = (0.5, 0, 0). At their nearest, the two edges' k-points lie 0.29 Å⁻¹ apart. The least direct gap lies at a point near k = (0.4, −0.15, 0.03). Here k is in the reciprocal axes of the conventional cell."]}, "run_times": {"relaxation_and_ground_state": ["The learned potential PET-MAD, first guess at the structure, which DFT may not use (64 atoms): 1.7 min on 4 vCPUs (AMD EPYC).", "r²SCAN+rVV10 single point, 2 runs (64 atoms, spin-polarised): 16 s (3×3×3 k-mesh) and 17 s (18 k-points) on 16 vCPUs.", "r²SCAN+rVV10 relaxation, 7 runs (64 atoms): from 12 s (18 k-points, 2 steps) to 79 s (12 k-points, 20 steps) on 16 vCPUs (Intel Xeon), summing to 4.2 min.", "r²SCAN+rVV10 single point with band energies, 2 runs (64 atoms, 3×3×3 k-mesh): 30 s (bands at 61 k-points) and 31 s (bands at 97 k-points) on 16 vCPUs (Intel Xeon).", "Together these used 98 vCPU-minutes."]}}